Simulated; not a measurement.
{"formula": "Hf2ON2", "space_group": "P1", "property": "point defect", "of": {"defect": "O vacancy", "site": ["O", "1a", 0.5198, 0.995, 0.7045]}, "method": {"name": "DD-RSH-CAM supercell at one k-point, with the atoms held where r²SCAN left them after a search in PBEsol, and corrected for its size", "program": "VASP 6.6.1, with our DFT code for the band gap and the permittivities, and pydefect 0.10.1 for the correction", "known_error": "Seven anion vacancies' levels were 0.2 eV from measured ones on average."}, "notes": ["Charges from +2 to 0 were calculated, in a supercell of 80 atoms whose images lie 10.0 Å apart. There, at one mean-value k-point, away from Γ, VASP relaxed seven defect structures with PBEsol, and then, with r²SCAN, the best at each charge that the defect held. A relaxation stops, often at its first step in the second functional, once it is predicted to gain under 4 meV more in the first or 8 meV in the second, and that gain is counted. One that runs out of steps may have up to 50 meV left. The size correction (after Kumagai and Oba) uses a static permittivity of 23 to 25 by axis. Of three sites it is on the one that is lowest at a charge of +2, by 0.15 and 0.32 eV in PBEsol. Its other charges were started only there, and on another site its levels may differ. Of the eight sites that O has, only three were calculated.", "VASP then ran DD-RSH-CAM on three of the defect's structures and on the perfect cell, with the atoms held. Those are the states that were stable in r²SCAN or might become so, and the hybrid hasn't tested any other charge. The valence-band top is the perfect cell's highest level, moved by r²SCAN's step from its k-point to the true top, and the gap of 3.6 eV is DD-RSH-CAM's by our DFT code. These values leave out spin–orbit coupling, which hardly changes the ground state's gap. DD-RSH-CAM's share of exact exchange falls from 100% at short range to 15% at long range, which is the inverse of the crystal's electronic permittivity, and is half way between at 0.3 Å. Where a band edge is made of d levels whose shell isn't full, DD-RSH-CAM's gap can be far too wide: by 1 to 3 eV in the monoxides from MnO to NiO (Liu et al., 2020, J. Phys.: Condens. Matter 32, 015502). In our tests it is 0.7 eV too wide in TiO₂, whose shell is empty, and in LiCoO₂, whose cobalt has no moment, it is 6.5 eV where HSE06 gives 4.2.", "The remaining notes are on the crystal's structure and ground state.", "The gap in r²SCAN is typically 20 to 30% too narrow, by our tests."], "caution": "Some of these results are doubtful; see the notes after them.", "values": {"host_band_gap_eV": 3.55, "stable_charges": [2, 1, 0], "further_charges_may_be_stable": true, "transition_levels": [{"charges": "+2/+1", "above_valence_band_eV": 2.06, "below_conduction_band_eV": 1.49}, {"charges": "+1/0", "above_valence_band_eV": 2.46, "below_conduction_band_eV": 1.1}]}, "structure": {"cell": {"a": 8.689, "b": 8.705, "c": 8.704, "alpha": 109.6, "beta": 109.45, "gamma": 109.24}, "sites": [["Hf", "1a", 0, 0, 0], ["Hf", "1a", 0.0036, 0.509, 0.5024], ["Hf", "1a", 0.0485, 0.2622, 0.7332], ["Hf", "1a", 0.2193, 0.4714, 0.1884], ["Hf", "1a", 0.2426, 0.21, 0.4716], ["Hf", "1a", 0.2614, 0.7278, 0.9696], ["Hf", "1a", 0.2842, 0.9717, 0.7633], ["Hf", "1a", 0.4716, 0.1842, 0.2251], ["Hf", "1a", 0.4976, 0.427, 0.9391], ["Hf", "1a", 0.5028, 0.9376, 0.4332], ["Hf", "1a", 0.5329, 0.755, 0.7152], ["Hf", "1a", 0.7135, 0.4679, 0.6879], ["Hf", "1a", 0.7543, 0.712, 0.4826], ["Hf", "1a", 0.7638, 0.2411, 0.983], ["Hf", "1a", 0.7929, 0.9817, 0.2628], ["Hf", "1a", 0.966, 0.6921, 0.2267], ["O", "1a", 0.2181, 0.737, 0.2147], ["O", "1a", 0.2675, 0.2728, 0.2509], ["O", "1a", 0.4764, 0.4942, 0.7071], ["O", "1a", 0.5198, 0.995, 0.7045], ["O", "1a", 0.7063, 0.6915, 0.2039], ["O", "1a", 0.7351, 0.9845, 0.0087], ["O", "1a", 0.7841, 0.9939, 0.5165], ["O", "1a", 0.9798, 0.4867, 0.7519], ["N", "1a", 0.0088, 0.2545, 0.4631], ["N", "1a", 0.023, 0.7732, 0.5079], ["N", "1a", 0.0232, 0.9498, 0.2317], ["N", "1a", 0.2067, 0.9504, 0.9643], ["N", "1a", 0.2442, 0.1803, 0.7019], ["N", "1a", 0.2885, 0.71, 0.7361], ["N", "1a", 0.2988, 0.4987, 0.9874], ["N", "1a", 0.4777, 0.6789, 0.4401], ["N", "1a", 0.4879, 0.1847, 0.4888], ["N", "1a", 0.5248, 0.9567, 0.2013], ["N", "1a", 0.5279, 0.2348, 0.0209], ["N", "1a", 0.7202, 0.4496, 0.4306], ["N", "1a", 0.7634, 0.4649, 0.9413], ["N", "1a", 0.7921, 0.7531, 0.7483], ["N", "1a", 0.9758, 0.2032, 0.9232], ["N", "1a", 0.9959, 0.4529, 0.2464]], "relaxed_in": "r²SCAN", "starting_structure": "a calculated one from the Materials Project"}, "ground_state": {"method": "r²SCAN", "program": "our DFT code", "energy_above_hull_meV_per_atom": 0, "magnetic_order": "none"}, "notes_on_the_results": {"notes": ["As the Fermi level rises through the gap, the defect's charge goes from +2 to +1, then 0. (+2/+1) lies 2.06 eV above the valence-band top and 1.49 eV below the conduction-band bottom. (+1/0) lies 2.46 eV above the valence-band top and 1.10 eV below the conduction-band bottom. No negative state was found to be stable in the gap.", "Counting from the valence-band top, the study from r²SCAN's energies, in HSE06's gap of 3.2 eV, has (+2/+1) at 1.73 eV; (+1/0) at 2.18 eV. That puts (+2/+1) 1.44 eV and (+1/0) 0.99 eV below HSE06's conduction-band bottom.", "At a charge of +2, its 4 nearest Hf (at first 2.16 to 2.25 Å away) move about 0.2 Å outwards. At a charge of +1, with one unpaired electron and 59% of the atoms' spin on four Hf, its 4 nearest Hf (at first 2.16 to 2.25 Å away) move about 0.1 Å outwards. At a charge of 0, its 4 nearest Hf (at first 2.16 to 2.25 Å away) move by under 0.05 Å on average.", "No run was made at a negative charge, since the search stops where PBEsol shows no level of the defect's own for more electrons, so such a state isn't ruled out.", "Another form of this crystal is 2 meV per atom lower, so this one may be unstable to a distortion that this supercell can't hold."]}, "run_times": {"this_property": ["Our DFT code, r²SCAN DFPT permittivity and Born charges with their ground state (40 atoms, 3×3×3 k-mesh, further k-points of its own for the field's response): 2.9 min on 16 vCPUs (Intel Xeon).", "Our DFT code, RPA@r²SCAN dielectric matrix at one q-point with its ground state (40 atoms, 1 k-point, 2,118 empty bands, 100 eV screening cutoff): 1.9 min on 16 vCPUs (Intel Xeon).", "Our DFT code, DD-RSH-CAM single point (40 atoms, 3×3×3 k-mesh): 14 min on 32 vCPUs (Intel Xeon).", "Our DFT code, DD-RSH-CAM's screened stand-in single point with band energies (40 atoms, 3×3×3 k-mesh, bands at 1 k-point): 18 min on 32 vCPUs (Intel Xeon).", "Our DFT code, r²SCAN single point (40 atoms, 3×3×3 k-mesh): 23 s on 16 vCPUs (AMD EPYC).", "Our DFT code, HSE06 single point with band energies (40 atoms, 3×3×3 k-mesh, bands at 1 k-point): 13 min on 32 vCPUs (Intel Xeon).", "Our DFT code, r²SCAN single point with band energies (40 atoms, 48 k-points, bands at 4 k-points): 51 s on 16 vCPUs (AMD EPYC).", "Our DFT code, r²SCAN DFPT Γ-point phonons, permittivity and Born charges with their ground state (40 atoms, 3×3×3 k-mesh, further k-points of its own for the field's response): 11 min on 16 vCPUs (AMD EPYC).", "pydefect, finite-size charge corrections, 9 runs: 2 to 3 s each on 4 vCPUs (AMD EPYC), summing to 23 s.", "Its runs, timed or not, include those on the perfect crystal, and the semilocal search for the defect's structures."]}}